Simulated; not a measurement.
{"material": "amorphous SiO₂/largely crystalline HfO₂ with an oxide layer of 50% Ba and 50% Rb", "family": "dipole layers between amorphous silica and largely crystalline hafnia", "design": {"dopant": "Ba", "codopant": "Rb", "share": 50}, "added_cations_1e14_per_cm2": {"Ba": 3.63, "Rb": 3.63}, "method": "Learned potentials made this structure. NEP89 quenched the two films, and PET-MAD relaxed them, and then, with every mass set to 25 u, melted the middle of the stack at 5000 K, held it at 3200 K for 4.5 ps, cooled it to 1400 K in 9 ps and then to 100 K, and relaxed it. r²SCAN at 500 eV (PAW, Γ point, dipole correction) then relaxed it for up to 12 steps, towards 0.12 eV/Å. Atoms tagged 0 stayed where the potentials put them, and those tagged 2 moved as one body. The undoped stacks' and crystalline oxides' values were calculated beforehand in the DFT code, with the same PAW files. A threshold shift is the vacuum step of a blank, which is the same stack with a layer of HfO₂, less this stack's.", "check_against_measurements": "This method missed its check: for six elements, differences between mean shifts were 0.32 V off, where 0.25 was allowed and predicting no change gives 0.44. That supports a large change's direction, and not its size. The other quantities are unchecked. No measured shift was compared for Ba. No measured shift was compared for Rb.", "limits": "There is no silicon channel, gate metal or fixed charge, and the layer was put at the interface by hand. The potentials have no explicit long-range electrostatics. PET-MAD's energies favour large dipoles more than r²SCAN's do, so it probably exaggerates differences between layers. The slab's free faces can set its gap. The melt's height is fixed by an assumed volume for each oxide, which the added thickness mostly repeats.", "note": "This is one small glass. Its step scatters from glass to glass by 0.6 to 1.2 V, depending on the layer, so only the mean of many is a prediction. A state's shares are as the DFT code divides it among the atoms, and another division would give other shares.", "zero_of_the_shifts": "The blank only adds HfO₂ to HfO₂, which should shift nothing, yet its vacuum step lies 0.26 ± 0.05 V from that of the stack with no layer, for an unknown cause. So the zero of these shifts is unsure by about that much, and those from the blank were mostly more negative than the measured ones.", "threshold_shift_of_all_cells_V": {"mean": -1.64, "standard_error": 0.106, "cells": 126, "mean_from_the_stack_with_no_layer": -1.378}, "r2SCAN": {"vacuum_step_hafnia_less_silica_eV": -0.509, "slab_gap_eV": 4.372, "highest_filled_state_shares": {"O": 0.95, "Si": 0.03, "Hf": 0.0, "Rb": 0.0, "Ba": 0.02}, "lowest_empty_state_shares": {"O": 0.4, "Si": 0.0, "Hf": 0.58, "Rb": 0.0, "Ba": 0.01}, "threshold_shift_V": -0.265, "largest_force_left_eV_per_angstrom": 0.073, "dopants": {"Ba": {"effective_coordination_number": 5.51, "oxygen_bond_angstrom": 2.699, "share_of_its_oxygens_on_Si": 0.55, "share_of_its_oxygens_on_Hf": 0.55}, "Rb": {"effective_coordination_number": 7.06, "oxygen_bond_angstrom": 3.045, "share_of_its_oxygens_on_Si": 0.78, "share_of_its_oxygens_on_Hf": 0.35}}, "Si_O_Si_bridges": 43, "oxygens_on_one_Si": 10, "O_O_bonds": 0}, "structure_from_the_learned_potentials": {"cell_angstrom": [10.5, 10.5, 29.0], "elements": "O O O O O O Si O O O O Si O Si O O O O O O Si Si O O O Si O O Si Si O O Si O O O Si Si O O O Si O Si O Si O O O O O Si Si Si O O Si Si O Si O Si O Si O O O Si O O O Si O O O Hf O O O Hf Hf Hf O O O Hf Hf O O O O O O O O O O O Hf O O Hf O Hf O Hf O O Hf Hf O O Hf O O Hf Hf Hf O O O O O Hf Hf Hf O O O O O O Hf O O O Hf Hf O O Hf Hf O O Rb O Ba Ba O Ba O Rb O Rb O Ba Rb O", "tags": "10001101011011010100010001101011110100110100101110011000110110110010001012112222121121221212222111111221211221212112211222212111121221121112221211111111111111", "positions_angstrom": [[0.032, 6.988, 14.538], [0.661, 9.747, 7.997], [6.392, 0.08, 5.732], [7.056, 6.276, 7.622], [9.521, 0.994, 11.436], [6.458, 4.683, 9.544], [3.548, 4.322, 8.244], [1.419, 2.036, 12.326], [1.014, 5.761, 5.374], [2.052, 7.47, 9.644], [1.591, 9.744, 10.665], [2.032, 4.522, 5.673], [3.495, 8.192, 11.848], [6.78, 9.223, 9.745], [0.21, 8.219, 5.879], [8.499, 2.162, 9.292], [8.786, 9.761, 6.722], [3.868, 5.292, 9.493], [6.623, 9.384, 8.146], [3.448, 2.837, 8.891], [7.683, 5.137, 8.553], [5.139, 8.1, 11.699], [4.848, 4.446, 7.274], [6.923, 8.059, 5.796], [3.56, 4.6, 5.021], [0.62, 6.776, 9.279], [4.847, 4.06, 11.642], [0.083, 6.417, 7.785], [1.478, 0.006, 9.24], [8.781, 2.547, 7.746], [7.625, 7.969, 10.382], [5.853, 8.716, 12.97], [9.861, 8.395, 18.139], [0.901, 7.992, 17.759], [0.452, 0.403, 5.618], [0.742, 5.404, 10.165], [10.4, 6.648, 6.175], [6.131, 1.59, 6.299], [9.191, 5.993, 11.868], [1.135, 7.7, 12.293], [1.228, 3.154, 5.224], [9.793, 4.947, 10.754], [7.602, 1.926, 6.858], [0.953, 1.858, 6.185], [10.077, 7.769, 10.04], [5.069, 4.354, 5.668], [8.829, 5.48, 9.588], [5.302, 9.014, 10.334], [7.243, 2.162, 11.878], [2.431, 1.623, 6.794], [10.278, 2.245, 7.239], [0.331, 1.956, 11.196], [8.091, 1.485, 10.723], [3.51, 1.493, 7.987], [5.62, 2.829, 5.347], [5.017, 1.381, 7.453], [8.953, 7.519, 11.198], [5.184, 5.116, 10.507], [8.871, 6.285, 5.689], [2.074, 8.262, 11.097], [0.884, 1.457, 9.702], [7.275, 6.494, 6.03], [5.449, 6.535, 11.292], [0.056, 8.177, 13.486], [2.263, 4.556, 7.285], [8.531, 4.134, 7.614], [7.396, 0.068, 10.348], [10.399, 9.663, 6.551], [6.222, 5.468, 5.275], [3.064, 0.186, 8.796], [8.871, 7.177, 17.759], [7.186, 9.444, 6.611], [3.108, 1.631, 17.738], [4.076, 10.11, 23.967], [10.178, 8.864, 19.72], [9.185, 0.193, 19.541], [9.312, 2.463, 21.965], [7.572, 7.67, 23.921], [7.578, 10.112, 23.969], [5.824, 3.711, 23.549], [5.795, 2.503, 19.816], [7.575, 1.052, 22.444], [7.969, 4.443, 16.741], [7.366, 6.477, 20.266], [4.074, 2.417, 23.916], [8.06, 2.467, 16.674], [4.078, 6.297, 22.443], [9.325, 10.433, 22.155], [9.14, 9.793, 17.687], [4.073, 4.86, 23.975], [6.08, 9.216, 19.16], [2.318, 2.457, 21.964], [0.579, 4.857, 23.979], [9.32, 7.711, 21.964], [5.827, 10.434, 22.152], [5.222, 3.596, 16.648], [3.725, 8.184, 18.929], [3.81, 1.957, 14.61], [2.539, 5.003, 19.719], [6.692, 1.551, 15.5], [1.19, 3.462, 19.637], [5.828, 8.962, 23.541], [5.821, 2.46, 21.961], [4.386, 10.153, 18.592], [7.574, 4.862, 23.979], [9.608, 3.184, 19.899], [3.968, 3.467, 19.683], [0.569, 2.415, 23.92], [9.322, 3.712, 23.554], [4.733, 1.643, 16.271], [5.827, 5.181, 22.159], [4.245, 1.022, 20.318], [7.575, 6.3, 22.449], [4.089, 6.166, 20.394], [2.296, 10.219, 19.331], [2.329, 8.959, 23.542], [0.579, 6.294, 22.447], [4.533, 5.352, 16.941], [9.428, 2.252, 15.4], [2.334, 7.706, 21.957], [7.568, 2.418, 23.922], [4.082, 7.668, 23.915], [9.327, 5.184, 22.167], [1.819, 8.269, 19.619], [4.075, 1.048, 22.442], [7.861, 5.5, 18.532], [1.143, 6.398, 20.212], [5.932, 6.348, 18.034], [0.294, 1.208, 20.276], [0.584, 7.665, 23.914], [9.204, 1.943, 18.37], [2.327, 5.179, 22.157], [9.326, 8.963, 23.547], [2.694, 5.368, 17.772], [5.864, 1.395, 18.212], [0.577, 10.106, 23.972], [5.621, 7.437, 19.802], [2.42, 1.782, 19.575], [4.521, 10.096, 16.636], [2.323, 10.431, 22.153], [0.574, 1.047, 22.446], [2.325, 3.71, 23.549], [7.424, 3.721, 19.564], [5.828, 7.709, 21.957], [6.816, 8.527, 16.255], [9.15, 8.408, 12.545], [1.277, 1.299, 14.823], [0.243, 5.586, 16.526], [0.312, 9.634, 14.092], [8.007, 0.172, 13.578], [10.034, 3.437, 11.162], [2.324, 4.838, 12.494], [7.606, 1.091, 20.369], [4.19, 1.28, 11.673], [9.693, 4.862, 18.94], [6.065, 4.011, 13.799], [3.321, 8.421, 14.725], [4.547, 5.987, 15.176]]}, "structure_after_r2SCAN": {"cell_angstrom": [10.5, 10.5, 29.0], "elements": "O O O O O O Si O O O O Si O Si O O O O O O Si Si O O O Si O O Si Si O O Si O O O Si Si O O O Si O Si O Si O O O O O Si Si Si O O Si Si O Si O Si O Si O O O Si O O O Si O O O Hf O O O Hf Hf Hf O O O Hf Hf O O O O O O O O O O O Hf O O Hf O Hf O Hf O O Hf Hf O O Hf O O Hf Hf Hf O O O O O Hf Hf Hf O O O O O O Hf O O O Hf Hf O O Hf Hf O O Rb O Ba Ba O Ba O Rb O Rb O Ba Rb O", "tags": "10001101011011010100010001101011110100110100101110011000110110110010001012112222121121221212222111111221211221212112211222212111121221121112221211111111111111", "positions_angstrom": [[0.07, 6.748, 14.366], [0.661, 9.747, 7.997], [6.392, 0.08, 5.732], [7.056, 6.276, 7.622], [9.571, 0.969, 11.427], [6.462, 4.678, 9.531], [3.548, 4.322, 8.244], [1.459, 1.991, 12.315], [1.014, 5.761, 5.374], [2.093, 7.47, 9.592], [1.595, 9.713, 10.653], [2.032, 4.522, 5.673], [3.526, 8.234, 11.836], [6.833, 9.137, 9.729], [0.21, 8.219, 5.879], [8.514, 2.115, 9.276], [8.786, 9.761, 6.722], [3.865, 5.313, 9.465], [6.623, 9.384, 8.146], [3.448, 2.837, 8.891], [7.683, 5.137, 8.553], [5.161, 8.048, 11.698], [4.848, 4.446, 7.274], [6.923, 8.059, 5.796], [3.56, 4.6, 5.021], [0.666, 6.759, 9.258], [4.824, 3.964, 11.539], [0.083, 6.417, 7.785], [1.482, -0.01, 9.238], [8.781, 2.547, 7.746], [7.629, 7.828, 10.312], [5.943, 8.575, 12.96], [9.978, 7.923, 17.666], [1.019, 7.518, 17.281], [0.452, 0.403, 5.618], [0.79, 5.368, 10.113], [10.4, 6.648, 6.175], [6.131, 1.59, 6.299], [9.23, 5.914, 11.827], [1.187, 7.571, 12.196], [1.228, 3.154, 5.224], [9.849, 4.9, 10.709], [7.602, 1.926, 6.858], [0.953, 1.858, 6.185], [10.102, 7.732, 10.007], [5.069, 4.354, 5.668], [8.857, 5.444, 9.569], [5.366, 8.992, 10.355], [7.216, 2.024, 11.795], [2.431, 1.623, 6.794], [10.278, 2.245, 7.239], [0.372, 1.932, 11.188], [8.14, 1.388, 10.686], [3.51, 1.493, 7.987], [5.62, 2.829, 5.347], [5.017, 1.381, 7.453], [8.968, 7.42, 11.134], [5.17, 5.082, 10.478], [8.871, 6.285, 5.689], [2.118, 8.235, 11.059], [0.903, 1.445, 9.686], [7.275, 6.494, 6.03], [5.407, 6.486, 11.278], [0.098, 7.996, 13.391], [2.263, 4.556, 7.285], [8.531, 4.134, 7.614], [7.582, -0.089, 10.321], [10.399, 9.663, 6.551], [6.222, 5.468, 5.275], [3.064, 0.186, 8.796], [8.992, 6.69, 17.338], [7.186, 9.444, 6.611], [3.041, 1.251, 17.326], [4.145, 9.629, 23.552], [10.295, 8.375, 19.249], [9.242, -0.319, 19.103], [9.382, 1.982, 21.55], [7.641, 7.189, 23.506], [7.647, 9.632, 23.555], [5.892, 3.23, 23.134], [5.821, 2.068, 19.415], [7.644, 0.572, 22.029], [7.976, 4.121, 16.282], [7.437, 5.996, 19.868], [4.143, 1.936, 23.502], [8.069, 2.157, 16.404], [4.148, 5.816, 22.028], [9.394, 9.952, 21.741], [9.221, 9.304, 17.234], [4.142, 4.379, 23.56], [6.168, 8.752, 18.818], [2.388, 1.976, 21.549], [0.648, 4.376, 23.564], [9.389, 7.23, 21.549], [5.896, 9.953, 21.737], [5.25, 3.222, 16.588], [3.835, 7.679, 18.39], [3.89, 1.83, 14.351], [2.531, 4.484, 19.402], [6.7, 1.327, 15.209], [1.198, 2.951, 19.293], [5.897, 8.481, 23.127], [5.89, 1.98, 21.546], [4.498, 9.676, 18.206], [7.642, 4.381, 23.564], [9.632, 2.667, 19.495], [3.983, 2.986, 19.346], [0.638, 1.934, 23.505], [9.391, 3.231, 23.139], [4.755, 1.303, 15.982], [5.896, 4.7, 21.744], [4.302, 0.541, 19.904], [7.644, 5.819, 22.034], [4.121, 5.717, 19.962], [2.41, 9.699, 18.923], [2.398, 8.478, 23.127], [0.648, 5.813, 22.032], [4.501, 4.973, 16.724], [9.432, 1.934, 15.119], [2.404, 7.225, 21.542], [7.637, 1.938, 23.507], [4.151, 7.187, 23.5], [9.396, 4.704, 21.752], [1.93, 7.75, 19.142], [4.144, 0.567, 22.027], [7.945, 5.082, 18.126], [1.168, 5.931, 19.824], [6.032, 5.935, 17.64], [0.358, 0.676, 19.855], [0.653, 7.184, 23.499], [9.292, 1.432, 17.953], [2.396, 4.698, 21.742], [9.395, 8.483, 23.132], [2.64, 4.905, 17.471], [5.906, 0.905, 17.857], [0.646, 9.625, 23.558], [5.691, 6.963, 19.408], [2.447, 1.277, 19.194], [4.567, 9.745, 16.243], [2.392, 9.95, 21.738], [0.643, 0.566, 22.032], [2.394, 3.23, 23.134], [7.468, 3.232, 19.046], [5.897, 7.229, 21.542], [6.793, 7.904, 15.665], [9.189, 8.29, 12.484], [1.351, 1.074, 14.764], [0.272, 5.047, 16.114], [0.398, 9.419, 14.037], [8.101, -0.005, 13.497], [10.076, 3.399, 11.136], [2.412, 4.743, 12.57], [7.714, 0.656, 19.952], [4.195, 1.172, 11.57], [9.747, 4.326, 18.487], [6.079, 3.679, 13.676], [3.067, 7.995, 14.798], [4.44, 5.531, 14.93]]}, "run_times": ["melt and quench of 2 cells with the learned potential PET-MAD, 64 runs (158 atoms): 2,030 to 7,822 s each on 4 vCPUs (AMD EPYC, Intel Xeon).", "r²SCAN relaxation, 126 runs (158 atoms): 132 to 1,208 s each on 16 vCPUs (AMD EPYC, Intel Xeon).", "HSE06 single point, 4 runs (158 atoms): 403 to 913 s each on 16 vCPUs (AMD EPYC, Intel Xeon)."]}